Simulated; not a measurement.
{"formula": "BaLaInO4", "space_group": "Pca2_1", "property": "elastic stiffness", "method": {"name": "r²SCAN, from the stresses under strains of about 1% with the atoms relaxed, at 0 K", "program": "dft", "known_error": "In our tests of r²SCAN on semiconductors and insulators without moments, the bulk modulus was typically 6% from the measured one (167 crystals), and the shear modulus 4%, mostly too high (57)."}, "notes": ["The constants are the independent ones, in Voigt's notation, with x along a and y in the plane of a and b.", "The first three moduli are a polycrystal's, as Hill's means of Reuss's and Voigt's bounds, and they give the sound speeds and the Debye temperature. The hydrostatic bulk modulus is a single crystal's, in the limit of zero pressure. The minimum conductivity is Cahill's estimate of what vibrations alone would carry in the same solid fully disordered, at high temperature, and isn't the crystal's.", "An elastically stable crystal can still have unstable vibrations.", "The remaining notes are on the crystal's structure and ground state.", "The gap in r²SCAN is typically 20 to 30% too narrow, by our tests."], "structure": {"cell": {"a": 13.064, "b": 5.972, "c": 5.887}, "sites": [["Ba", "4a", 0.1461, 0.2316, 0], ["La", "4a", 0.1442, 0.6944, 0.4846], ["In", "4a", -0.0015, 0.2435, 0.4948], ["O", "4a", 0.0128, 0.4742, 0.7697], ["O", "4a", 0.0305, 0.9531, 0.6971], ["O", "4a", 0.164, 0.3048, 0.4589], ["O", "4a", 0.1759, 0.7519, 0.0818]], "relaxed_in": "r²SCAN", "starting_structure": "a calculated one from the Materials Project"}, "values": {"bulk_modulus_GPa": 110, "shear_modulus_GPa": 43.7, "young_modulus_GPa": 116, "poisson_ratio": 0.32, "elastically_stable": true, "elastic_constants_GPa": {"C11": 163, "C12": 82.6, "C13": 101, "C22": 155, "C23": 75.3, "C33": 159, "C44": 48.2, "C55": 51.9, "C66": 50.5}, "density_g_per_cm3": 6.58, "hydrostatic_bulk_modulus_GPa": 110, "bulk_modulus_bounds_GPa": [110, 111], "shear_modulus_bounds_GPa": [42.7, 44.6], "universal_anisotropy_index": 0.23, "bulk_over_shear_modulus": 2.52, "young_moduli_along_x_y_z_GPa": [88.4, 107, 91.2], "linear_compressibilities_along_x_y_z_per_TPa": [2.38, 3.74, 2.99], "longitudinal_sound_speed_km_per_s": 5.06, "transverse_sound_speed_km_per_s": 2.58, "mean_sound_speed_km_per_s": 2.89, "debye_temperature_K": 338, "minimum_lattice_thermal_conductivity_W_per_m_K": 0.88}, "ground_state": {"method": "r²SCAN", "program": "dft", "energy_above_hull_meV_per_atom": 35, "magnetic_order": "none"}, "notes_on_the_results": {"notes": ["The remaining notes are on the crystal's structure and ground state.", "The crystal lies 35 meV per atom above another structure of this formula, one built by analogy with a form of BaNdInO₄, in space group P2_1/c."]}, "run_times": {"this_property": ["r²SCAN relaxation in a fixed cell for the elastic constants, 5 runs (28 atoms, 48 k-points): from 1.9 min to 2.7 min (both of those: 5 steps) on 4 vCPUs, summing to 12 min.", "r²SCAN relaxation in a fixed cell for the elastic constants, 2 runs (28 atoms, 48 k-points, 6 steps): 54 to 56 s each on 16 vCPUs (Intel Xeon).", "Together these used 78 vCPU-minutes."]}}